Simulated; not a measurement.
{"molecule": "Ni(vtms)(CO)2", "what": "The cross section and rate for the ionisation of dicarbonyl(vinyltrimethylsilane)nickel by electrons, with its polarisability, in the gas", "formula": "C7H12NiO2Si", "ligands": {"vtms": "vinyltrimethylsilane", "CO": "carbonyl"}, "about": "Each species is calculated as one molecule in vacuum, in its lowest form found. Molecules are chosen to fill series, and some have never been made.", "series": ["The ions of Ni(CO)2L (L neutral), in the gas"], "method": {"structure": "The lowest form found of the neutral, a singlet, from starts that the learned potential OrbMol-v2 proposed. It was relaxed in ωB97X-D3(BJ), in PySCF.", "cross_section": "The binary-encounter-Bethe (BEB) model of Kim and Rudd (Phys. Rev. A 50, 3954), a formula with no fitted constant, on the binding and kinetic energies of Hartree–Fock orbitals from PySCF 2.15.1. Those are in def2-TZVP. The level with the largest share (62%) of the orbital that ωB97X-D3(BJ)'s ion lacks is moved to ωB97M-V's vertical ionisation energy, as is any that lies above that, and the others keep Hartree–Fock's energies, which are often too deep. The rates depend strongly on those levels, so they're rougher than the peak. It's the total over all the ions that a collision gives, but leaves out excitation followed by autoionisation. Orbitals of like energies are listed together. Atoms beyond Ne have that basis uncontracted, and SBKJC core potentials, after Huo and Kim (Chem. Phys. Lett. 319, 576). Ionisation from those cores is left out.", "on_G₀W₀'s_levels": "The same sum, on ωB97X-D3(BJ)'s orbitals in that basis, with their binding energies from PySCF's G₀W₀ (density-fitted, by analytic continuation), and with no level moved. Each estimates a band of the photoelectron spectrum, without spin–orbit coupling, though beyond about 20 eV a real band often breaks up into satellites. Levels that DFT puts deeper than 40 eV only keep DFT's energies, and are marked so. A level's make-up is Löwdin's, in the free atoms' orbitals.", "dipole_and_polarisability": "ωB97M-V without its VV10 term, in PySCF, with all electrons in x2c-TZVPPall and diffuse functions. The polarisability is the electronic part alone, from the dipole in small static fields."}, "checks_against_measurements": ["On 1 measured peak cross section of a transition metal's compound, BEB on Hartree–Fock's levels is off by 0.30 Å² (2.0%), but that is too few to judge. BEB on G₀W₀'s levels is off by 9.7%.", "The rates, and the cross sections away from the peak, aren't checked.", "On 23 measured first photoelectron bands of transition metals' compounds (mostly closed shells), G₀W₀ is off by a mean of 0.25 eV (2.6%) and at most 0.7 eV, which passes the limit of 5% that was set beforehand. Their deeper levels aren't checked.", "On 16 measured polarisabilities (of hydrides, halides, three metallocenes and OsO4), ωB97M-V is off by a mean of 0.31 Å³ (3.6%), which passes the limit of 6% that was set beforehand, as do its trends. It had no case like this one, so this counts as unchecked."], "doubts": ["Some of these results are doubtful; see the notes after them."], "vertical_ionisation_energy_eV": {"ωB97M-V": 7.66, "PBE0-D3(BJ)": 7.74, "r²SCAN-D4": 8.18, "B2GP-PLYP-D3(BJ)": 9.29}, "Hartree–Fock_orbitals_[binding_eV,kinetic_eV,electrons]": [[8.3, 118.9, 2], [10.1, 53.8, 2], [11.3, 59.0, 2], [11.6, 45.2, 2], [11.7, 51.6, 2], [11.8, 184.3, 2, "moved to the ionisation energy"], [12.4, 202.5, 2], [12.7, 168.2, 4], [14.4, 26.7, 4], [14.5, 37.6, 2], [14.6, 28.7, 2], [15.1, 25.6, 4], [15.6, 29.9, 2], [16.3, 34.0, 2], [17.2, 61.8, 2], [17.4, 25.6, 2], [17.7, 55.0, 8], [18.5, 58.7, 2], [21.2, 33.7, 2], [22.2, 69.7, 4], [24.9, 32.9, 4], [26.0, 30.0, 2], [27.7, 36.9, 2], [41.4, 77.8, 4], [85.5, 125.7, 6], [131.4, 66.3, 2], [306.2, 436.0, 14], [562.4, 794.4, 4]], "BEB_cross_section_Å²": {"8 eV": 0.0193, "10 eV": 0.276, "12 eV": 0.826, "15 eV": 2.38, "20 eV": 6.81, "30 eV": 14.4, "50 eV": 21.5, "70 eV": 23.6, "100 eV": 23.8, "200 eV": 20.1, "500 eV": 12.5, "1000 eV": 7.81}, "its_peak": {"eV": 86, "Å²": 24.0}, "BEB_rate_coefficient_for_Maxwellian_electrons_m³_per_s": {"kT = 2 eV": {"value": 5.2e-16, "with_the_methods'_highest_and_lowest_ionisation_energies": [3.6e-16, 5.2e-16]}, "kT = 3 eV": {"value": 3.9e-15, "with_the_methods'_highest_and_lowest_ionisation_energies": [3.2e-15, 3.9e-15]}, "kT = 5 eV": {"value": 2.6e-14, "with_the_methods'_highest_and_lowest_ionisation_energies": [2.3e-14, 2.6e-14]}, "kT = 10 eV": {"value": 1.4e-13, "with_the_methods'_highest_and_lowest_ionisation_energies": [1.4e-13, 1.4e-13]}}, "on_G₀W₀'s_levels": {"G₀W₀_levels_[binding_eV,kinetic_eV,electrons,make-up]": [[8.1, 135.0, 2, "50% Ni 3d, 33% C 2p"], [8.1, 176.6, 2, "71% Ni 3d"], [8.3, 201.0, 4, "84% Ni 3d"], [8.4, 172.1, 2, "68% Ni 3d"], [10.3, 58.7, 2, "64% C 2p"], [10.9, 32.3, 2, "67% C 2p"], [10.9, 52.1, 2, "54% C 2p"], [11.1, 54.2, 2, "69% C 2p"], [13.7, 28.4, 8, "58% C 2p, 37% H 1s"], [14.3, 26.2, 4, "58% C 2p, 34% H 1s"], [14.6, 27.1, 2, "60% C 2p, 27% H 1s"], [14.8, 68.0, 2, "31% C 2p, 28% C 2s"], [15.0, 36.8, 2, "58% C 2p"], [15.9, 55.1, 10, "58% O 2p, 30% C 2p"], [16.1, 24.7, 2, "63% C 2p"], [19.0, 35.1, 2, "35% C 2s, 27% H 1s"], [19.0, 69.0, 4, "48% O 2p, 22% C 2s"], [22.0, 33.8, 4, "51% C 2s, 37% H 1s"], [22.8, 30.0, 2, "49% C 2s, 32% H 1s"], [24.0, 37.6, 2, "62% C 2s"], [34.8, 78.9, 4, "58% O 2s"], [73.3, 125.5, 6, "99% Ni 3p", "DFT's"], [114.1, 66.0, 2, "97% Ni 3s", "DFT's"], [280.2, 435.5, 14, "99% C 1s", "DFT's"], [525.4, 793.7, 4, "100% O 1s", "DFT's"]], "BEB_cross_section_Å²": {"10 eV": 0.501, "12 eV": 1.48, "15 eV": 3.73, "20 eV": 9.49, "30 eV": 18.3, "50 eV": 25.9, "70 eV": 28.0, "100 eV": 27.9, "200 eV": 23.2, "500 eV": 14.4, "1000 eV": 8.95}, "its_peak": {"eV": 82, "Å²": 28.2}, "BEB_rate_coefficient_for_Maxwellian_electrons_m³_per_s": {"kT = 2 eV": 8.2e-16, "kT = 3 eV": 5.8e-15, "kT = 5 eV": 3.6e-14, "kT = 10 eV": 1.9e-13}, "agreement": "Its first level, at 8.07 eV, is 5% above ωB97M-V's vertical ionisation energy without its spin–orbit shift. Its peak is 18% above that on Hartree–Fock's levels, and its rate at kT = 3 eV is 50% above theirs."}, "in_ωB97M-V": {"dipole_moment_D": 0.88, "mean_polarisability_Å³": 21.3}, "atoms_in_ωB97X-D3(BJ)_Å": "Ni 0.000 0.000 0.000; C -0.923 -1.694 -0.599; C 0.372 -1.634 -1.129; Si 0.703 -1.070 -2.879; C -0.376 0.417 -3.258; C 0.278 -2.455 -4.069; C 2.512 -0.631 -3.081; H -1.792 -1.419 -1.209; H -1.157 -2.322 0.269; H 1.155 -2.216 -0.623; H -0.229 0.749 -4.299; H -0.138 1.264 -2.595; H -1.445 0.181 -3.132; H -0.780 -2.746 -3.969; H 0.891 -3.349 -3.870; H 0.450 -2.151 -5.114; H 3.155 -1.481 -2.797; H 2.730 -0.387 -4.133; H 2.805 0.234 -2.468; C -1.301 0.777 0.966; O -2.127 1.272 1.574; C 1.552 0.905 0.017; O 2.528 1.491 0.061", "notes_on_the_results": {"doubts": ["The double hybrid lies 1.11 eV outside the other functionals' range for the vertical ionisation energy. Either side may be wrong, as where one determinant describes a species badly."]}, "run_times": ["ωB97X-D3(BJ) relaxations of a neutral species, with its vibrations, and its single points in four functionals and with spin–orbit coupling, and its ions at that structure, its Hartree–Fock orbitals and its dipole in small fields, in PySCF (23 atoms): 1,225 s on 16 vCPUs (AMD EPYC).", "ωB97X-D3(BJ) single points of a neutral and its cation, with the neutral's Hartree–Fock orbitals and G0W0 levels, in PySCF (23 atoms): 659 s on 16 vCPUs (Intel Xeon)."]}